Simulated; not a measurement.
{"formula": "In4AsP3", "space_group": "P-43m", "property": "a dopant's or impurity's charge states, levels and formation energy", "of": {"defect": "Se on P's site"}, "series": ["Guests on P's site in In4AsP3 (P-43m)", "Se on P's site in different crystals"], "results": {"r²SCAN+rVV10": {"method": {"name": "r²SCAN+rVV10 supercell at one k-point, searched from several starting structures in PBEsol, corrected for its size, and set against HSE06's band edges, with the energies of the states that are stable or nearly so from a larger supercell of 96 atoms at four k-points", "program": "VASP 6.6.1 for the supercells and the alignment of the band edges, and our DFT code for the host's permittivities, gap in HSE06 and competing phases, with our own scripts for the search, the relaxations and the size correction", "known_error": "As it's run here, 16 levels of single donors were 0.12 eV from measured ones on average, or 39% of their mean depth. It gave no value for 4 more, which may be the harder ones. The tests of the method as it's run here weren't blind: the calculation, and our rules for which values count, were refined after results on those cases had been seen, though nothing was fitted to them. With earlier builds and no larger supercell, a blind test missed our pass mark on 20 donors, whose depths were 0.15 eV from measured ones on average (75% of the mean depth). Formation energies were checked only for 8 interstitial 3d metals in Si, and were 0.43 eV (16%) from measured ones on average, and mostly too low.", "formation_energies": "They are VASP's, all lowered by 0.01 eV, which is our DFT code's difference from it on single points at a charge of +1, each with its own elements. That is because VASP's PAW files here are lighter."}, "values": {"host_band_gap_in_HSE06_eV": 1.15, "stable_charges": [1, 0], "transition_levels": [{"charges": "+1/0", "rests_on": "a hydrogen-like model with r²SCAN's band mass", "above_valence_band_eV": 1.14, "below_conduction_band_eV": 0.01, "kind": "shallow donor"}], "formation_energy_with_fermi_level_at_valence_band_top_eV": {"+1": -0.73, "0": 0.41}, "formation_energy_with_fermi_level_in_mid_gap_eV": -0.16, "growth_for_these_energies": {"favours_the_defect": "most", "chemical_potentials_from_elements_at_0_K_eV": {"Se": -1.31, "P": -0.7}, "in_equilibrium_with": ["solid InP from the Materials Project", "solid InSe from the Materials Project"]}}, "bader_charges": {"method": "Bader's partition of r²SCAN+rVV10's density in our DFT code, on VASP's structures and spins, in units of e. They are usually much smaller than formal charges.", "by_the_cell's_charge": {"+1": {"guest": -0.86, "atom_that_it_replaces": -0.96, "nearest_neighbours": [{"element": "In", "count": 4, "mean_charge": 0.97, "in_the_perfect_crystal": 0.93}]}}}, "second_code": {"method": "Our DFT code repeated the stable states in r²SCAN+rVV10 as single points on VASP's structures and spins, with its own PAW files and its own energies of the elements. It then searched each for a lower electronic state, with the spin free and the atoms held. The structures, the band edges, any change in a larger supercell and any hydrogen-like estimate are taken from the first calculation, so those aren't checked.", "formation_energy_from_the_elements_in_mid_gap": {"VASP_eV": -0.75, "dft_eV": -0.76, "difference_as_percent": -1.1}, "search_by_charge": {"+1": "It found no state more than 0.05 eV lower."}}}, "HSE06": {"method": {"name": "HSE06 supercell at one k-point, with the atoms relaxed from where r²SCAN+rVV10 left them after a search in PBEsol, and corrected for its size, with r²SCAN+rVV10's changes of energy in a larger supercell of 96 atoms at four k-points", "program": "Our DFT code, after the semilocal runs in VASP 6.6.1, with our own scripts for the search, the relaxations and the size correction", "known_error": "As it's run here, 19 levels of single donors were 0.10 eV from measured ones on average, or 32% of their mean depth. It gave no value for 1 more, which may be the harder ones. The tests of the method as it's run here weren't blind: the calculation, and our rules for which values count, were refined after results on those cases had been seen, though nothing was fitted to them. With an earlier build of VASP, no larger supercell and the atoms held, a blind test missed our pass mark on 20 donors, whose depths were 0.13 eV from measured ones on average (59% of the mean depth)."}, "values": {"host_band_gap_eV": 1.15, "stable_charges": [1, 0], "transition_levels": [{"charges": "+1/0", "rests_on": "a hydrogen-like model with r²SCAN's band mass", "above_valence_band_eV": 1.15, "below_conduction_band_eV": 0.0, "kind": "shallow donor"}]}}, "DD-RSH-CAM": {"method": {"name": "DD-RSH-CAM supercell at one k-point, with the atoms relaxed from where r²SCAN+rVV10 left them after a search in PBEsol, and corrected for its size, with r²SCAN+rVV10's changes of energy in a larger supercell of 96 atoms at four k-points", "program": "Our DFT code, after the semilocal runs in VASP 6.6.1, with our own scripts for the search, the relaxations and the size correction", "known_error": "As it's run here, 20 levels of single donors were 0.15 eV from measured ones on average, or 50% of their mean depth, and mostly too deep. The tests of the method as it's run here weren't blind: the calculation, and our rules for which values count, were refined after results on those cases had been seen, though nothing was fitted to them. With an earlier build of VASP, no larger supercell and the atoms held, a blind test missed our pass mark on 17 donors, whose depths were 0.19 eV from measured ones on average (79% of the mean depth)."}, "values": {"host_band_gap_eV": 1.18, "stable_charges": [1, 0], "transition_levels": [{"charges": "+1/0", "rests_on": "a hydrogen-like model with r²SCAN's band mass", "above_valence_band_eV": 1.18, "below_conduction_band_eV": 0.0, "kind": "shallow donor"}]}}}, "agreement": "The functionals r²SCAN+rVV10, HSE06 and DD-RSH-CAM agree that this defect can turn positive (a donor level), and that it is stable at a charge of +1 and 0. A level counts here however deep it is, and needn't dope the crystal. The one level that can be compared is (+1/0): r²SCAN+rVV10, HSE06 and DD-RSH-CAM make it shallow by the same hydrogen-like model, and differ by 1% of the gap. These results aren't independent: the hybrids start from r²SCAN+rVV10's structures and spins, or from each other's, and try no other charge, and r²SCAN+rVV10 takes HSE06's band edges.", "formation_energy_from_the_elements_in_mid_gap": {"about": "The guest comes from its element at 0 K, and any atom that it replaces returns to its own, so no compound limits their chemical potentials. The Fermi level is in the middle of HSE06's gap, and each method has its own lowest charge there. The elements have r²SCAN's structures and magnetic orders in each method, but for weak moments and moves worth under 0.05 eV, and any change that r²SCAN found in a larger supercell is added in each. Unless it's noted otherwise, the r²SCAN and rev-vdW-DF2 values are VASP's, shifted by our DFT code's difference from it on single points in r²SCAN. The HSE06 value comes from the same code and supercells as its levels, with no dispersion forces. The rev-vdW-DF2 value comes from single points in VASP on r²SCAN's structures and spins, at each charge within 0.5 eV of the lowest in r²SCAN. HSE06's and rev-vdW-DF2's formation energies haven't been checked against measurements.", "r²SCAN+rVV10": {"program": "VASP, shifted towards our DFT code", "charge": 1, "energy_eV": -0.76}, "HSE06": {"program": "our DFT code", "charge": 1, "energy_eV": -0.77, "by_charge_with_fermi_level_at_valence_band_top_eV": {"+1": -1.34}}, "rev-vdW-DF2": {"program": "VASP, shifted towards our DFT code", "charge": 1, "energy_eV": -0.63}, "agreement": {"on_the_sign": "they agree", "spread_eV": 0.14, "spread_as_percent_of_the_mean_size": 19}}, "explaining_quantities": {"about": "These are for the first supercell, and the charges that came out stable, except those whose energy is only an estimate. Each functional relaxes from the last one's structure, and stops once it's predicted to gain under 8 meV more (16 in r²SCAN, after its first step), so distances may be a few hundredths of an Å off its own minimum, or still the last one's. One k-point can split bonds that should be equal, by as much as 6% for a soft centre in a narrow gap, and so a splitting of that size doesn't show a real distortion. A guest's move off its site may be false too. Orbitals are Kohn–Sham ones at the supercell's one k-point, which misses the band edges, and count from that functional's own valence-band top with no correction for the cell's charge, so they aren't transition levels. The nearest atoms needn't all be bonded.", "host_band_edges_on_r²SCAN+rVV10's_structure_with_the_mean_potentials_aligned": {"r²SCAN+rVV10": {"valence_band_top_eV": 0.0, "conduction_band_bottom_eV": 0.81}, "HSE06": {"valence_band_top_eV": -0.21, "conduction_band_bottom_eV": 0.93}}, "host_static_permittivity_in_r²SCAN_principal_values": [13.2, 13.2, 13.2], "r²SCAN+rVV10": {"moments_and_shares": "within VASP's atomic spheres", "nearest_atoms_of_the_replaced_atom_Å": {"In": [2.56, 2.56, 2.56, 2.56]}, "by_charge": {"+1": {"no_atom_moved_in_this_functional": true, "nearest_atoms_Å": {"In": [2.71, 2.71, 2.71, 2.71]}, "guest_off_its_site_Å": 0.01, "largest_move_of_a_host_atom_Å": 0.16, "the_cell's_moment_μB": 0, "highest_filled_orbital": {"eV": -0.66, "percent_on_the_guest": 0}, "lowest_empty_orbital": {"eV": 1.99, "percent_on_the_guest": 8}}}}, "HSE06": {"moments_and_shares": "Hirshfeld's and Voronoi's, in our DFT code", "nearest_atoms_of_the_replaced_atom_Å": {"In": [2.56, 2.56, 2.56, 2.56]}, "by_charge": {"+1": {"no_atom_moved_in_this_functional": true, "nearest_atoms_Å": {"In": [2.71, 2.71, 2.71, 2.71]}, "guest_off_its_site_Å": 0.01, "largest_move_of_a_host_atom_Å": 0.16, "the_cell's_moment_μB": 0, "highest_filled_orbital": {"eV": -0.7, "percent_on_the_guest": 0}, "lowest_empty_orbital": {"eV": 2.4, "percent_on_the_guest": 6}}}}, "DD-RSH-CAM": {"moments_and_shares": "Hirshfeld's and Voronoi's, in our DFT code", "nearest_atoms_of_the_replaced_atom_Å": {"In": [2.56, 2.56, 2.56, 2.56]}, "by_charge": {"+1": {"no_atom_moved_in_this_functional": true, "nearest_atoms_Å": {"In": [2.71, 2.71, 2.71, 2.71]}, "guest_off_its_site_Å": 0.01, "largest_move_of_a_host_atom_Å": 0.16, "the_cell's_moment_μB": 0, "highest_filled_orbital": {"eV": -0.69, "percent_on_the_guest": 0}, "lowest_empty_orbital": {"eV": 2.46, "percent_on_the_guest": 6}}}}}, "structure": {"host": {"relaxed_in": "r²SCAN+rVV10", "relaxed_by": "our DFT code", "cell": {"a": 5.934}, "sites": [["In", "4e", 0.2539, 0.2539, 0.2539], ["As", "1a", 0, 0, 0], ["P", "3c", 0, 0.5, 0.5]], "starting_structure": "an ordered model of a disordered alloy, made by putting other elements into a structure from the Materials Project or the Crystallography Open Database and relaxing it with the learned potential PET-OMat"}, "defect_in_r²SCAN+rVV10": {"supercell_vectors_Å": [[-5.934, -5.934, 5.934], [-5.934, 5.934, 5.934], [-5.934, 0.0, -11.868]], "the_16_nearest_atoms_from_the_guest_by_charge_Å": {"+1": [["In", 1.6, -1.55, -1.55], ["In", -1.59, -1.55, 1.56], ["In", 1.6, 1.55, 1.55], ["In", -1.61, 1.55, -1.55], ["As", -0.03, -2.97, -2.97], ["As", 0.03, -2.97, 2.98], ["As", 0.02, 2.97, -2.98], ["As", -0.02, 2.97, 2.98], ["P", -2.98, -2.98, -0.01], ["P", -2.98, -0.02, -2.97], ["P", 2.99, 0.02, -2.97], ["P", -2.98, 0.02, 2.98], ["P", 2.98, -0.02, 2.98], ["P", 2.99, 2.98, -0.02], ["P", 2.99, -2.98, 0.02], ["P", -2.99, 2.98, 0.03]]}}}, "notes": {"on all the methods": ["Charges from +3 to −3 were calculated, in a supercell of 48 atoms whose images lie 10.3 Å apart. There, at one mean-value k-point, away from Γ, VASP relaxed 28 defect structures with PBEsol, and then, with r²SCAN+rVV10, the best at each charge that the defect held. A relaxation stops, often at its first step in the second functional, once it is predicted to gain under 4 meV more in the first or 8 meV in the second (16 after its first step), and that gain is counted. One that runs out of steps may have up to 50 meV left. The size correction (after Kumagai and Oba) uses a static permittivity of 13.2. Of the structures in PBEsol, 4 began from random distortions, at a charge of +1. Where PBEsol left other forms near the best there, the lowest few were relaxed in r²SCAN+rVV10 too. That stage found no clearly lower state that is counted.", "At a charge of +1, it has 4 In at 2.71 Å, where P had 4 In at 2.56 Å.", "Only the nearest neighbours are listed, so longer bonds may be left out.", "Every value leaves out spin–orbit coupling, which in r²SCAN+rVV10 narrows the host's gap by 0.05 eV (6%).", "The host was relaxed with its symmetry kept. On a coarser k-mesh that both codes took, VASP's gap with the supercell's PAW files differs from our DFT code's in HSE06 by −0.004 eV (−0.3%), and in DD-RSH-CAM by −0.033 eV (−2.8%).", "DD-RSH-CAM's share of exact exchange comes from the electronic permittivity in r²SCAN, and wasn't made self-consistent. Fitted to the screening in the random-phase approximation on r²SCAN's bands, its inverse range is 1.20 Å⁻¹.", "The search can still miss a lower structure. In 91 settled defects of a random sample, twelve further random starting structures at each charge that they held lowered the least energy at some Fermi level by over 0.1 eV in 11, in r²SCAN's first supercell. The median of those falls was 0.4 eV (17% of the gap), and the largest 1.9 eV. Counting unstable charges too, 27 of 424 states fell by over 0.1 eV. This record's values include no such further random structures.", "To scale any error here, 0.1 eV is 8.7% of this crystal's gap in HSE06. The tests and other runs of ours that the methods' notes cite mostly used earlier builds of the programs."], "on r²SCAN+rVV10": ["Aligned by the mean electrostatic potential, HSE06's valence-band top lies 0.21 eV below r²SCAN+rVV10's, and its conduction-band bottom 0.12 eV above r²SCAN+rVV10's, whose gap is 0.81 eV with the supercell's settings. Unless it is said below, a deep level stays put while those edges move, so its depth changes by that edge's shift.", "With r²SCAN+rVV10, VASP also relaxed the states that are stable or nearly so in a larger supercell, of 96 atoms whose images lie 14.5 Å apart, and corrected them likewise. That changed their energies by −0.01 eV at +1. In that cell they and the perfect crystal were last relaxed with four k-points in place of one, which by itself changed their energies by up to 0.01 eV. The results include those changes, while the structures are the first cell's. Any other charge takes the change of the nearest one that was repeated. Counting from the valence-band top, the first cell alone gave (+1/0) shallow, under 0.01 eV from the conduction-band bottom by a hydrogen-like model.", "The level (+1/0) is shallow: no deeper state of its electron was found by a search that began in PBEsol, and a hydrogen-like model with a calculated band mass of 0.083 free-electron masses binds it by under 0.01 eV.", "These energies put the crystal 4 meV per atom above its competing phases of other formulas, which is within the functional's error, so it is taken as level with them, which narrows the chemical potentials' range or fixes them.", "With the Fermi level at the valence-band top, the formation energy is 2.03 eV at a charge of +3, 3.32 eV at −1, 5.78 eV at −2 and 7.88 eV at −3. By these runs those charges are never stable, and in a larger cell the defect may not keep them.", "With the Fermi level less than 0.73 eV above the valence-band top its energy is below zero, so it would form until it had pushed the Fermi level back.", "The chemical potentials rest on energies at 0 K in r²SCAN+rVV10, by our DFT code, of the elements, the host and any competing phases, each relaxed within its symmetry and searched for lower magnetic states in small cells. Those phases were picked from lists of known and predicted crystals by earlier calculations and learned potentials' estimates, so one may have been missed. Unmeasured cells that seem to be only the host with a little of the guest weren't counted.", "The formation energy depends only on the difference between the two chemical potentials, and other pairs may give the same."], "on HSE06": ["Our DFT code then relaxed the perfect cell and six of the defect's structures in HSE06, on the same lattice but without dispersion forces. The perfect cell's atoms hardly moved. The valence-band top and the gap of 1.15 eV are HSE06's by our DFT code for the crystal's own cell, whose atoms were relaxed likewise, but on a k-mesh and with its symmetry kept. That hardly changed the gap.", "At each structure's end our DFT code searched for a lower electronic state, with the net spin free. The atoms were held in that search, so it can miss a state that is lower only once they have moved. For the states that count it found none more than 0.03 eV lower.", "With r²SCAN+rVV10, VASP also relaxed the states that are stable or nearly so in a larger supercell, of 96 atoms whose images lie 14.5 Å apart, and corrected them likewise. That changed their energies by −0.01 eV at +1. In that cell they and the perfect crystal were last relaxed with four k-points in place of one, which by itself changed their energies by up to 0.01 eV. HSE06 wasn't run in that cell, and its energies at those charges are given the same changes. Any other charge takes the change of the nearest one that was repeated.", "As the Fermi level rises through the gap, the defect's charge goes from +1 to 0. (+1/0) is shallow: no deeper state of its electron was found, and a hydrogen-like model with a calculated band mass of 0.083 free-electron masses binds it by under 0.01 eV. No negative state was found to be stable in the gap.", "Counting from the valence-band top, the study from r²SCAN+rVV10's energies, in the same gap, has (+1/0) shallow, under 0.01 eV from the conduction-band bottom by a hydrogen-like model.", "The defect's own relaxation in HSE06 gained 0.02 eV at +3, 0.00 eV at +1, 0.01 eV at 0, 0.01 eV at −1, 0.01 eV at −2 and 0.02 eV at −3.", "A shallow level's depth isn't the hybrid's own, since the model takes the mass and permittivity that the study in r²SCAN used."], "on DD-RSH-CAM": ["Our DFT code then relaxed the perfect cell and six of the defect's structures in DD-RSH-CAM, on the same lattice but without dispersion forces. The perfect cell's atoms hardly moved. The valence-band top and the gap of 1.18 eV are DD-RSH-CAM's by our DFT code for the crystal's own cell, whose atoms were relaxed likewise, but on a k-mesh and with its symmetry kept. That hardly changed the gap. DD-RSH-CAM's share of exact exchange falls from 100% at short range to 10% at long range, which is the inverse of the crystal's electronic permittivity, and is half way between at 0.4 Å.", "At each structure's end our DFT code searched for a lower electronic state, with the net spin free. The atoms were held in that search, so it can miss a state that is lower only once they have moved. For the states that count it found none more than 0.03 eV lower.", "With r²SCAN+rVV10, VASP also relaxed the states that are stable or nearly so in a larger supercell, of 96 atoms whose images lie 14.5 Å apart, and corrected them likewise. That changed their energies by −0.01 eV at +1. In that cell they and the perfect crystal were last relaxed with four k-points in place of one, which by itself changed their energies by up to 0.01 eV. DD-RSH-CAM wasn't run in that cell, and its energies at those charges are given the same changes. Any other charge takes the change of the nearest one that was repeated.", "As the Fermi level rises through the gap, the defect's charge goes from +1 to 0. (+1/0) is shallow: no deeper state of its electron was found, and a hydrogen-like model with a calculated band mass of 0.083 free-electron masses binds it by under 0.01 eV. No negative state was found to be stable in the gap.", "Counting from the valence-band top, the study from r²SCAN+rVV10's energies, in HSE06's gap of 1.1 eV, has (+1/0) shallow, under 0.01 eV from the conduction-band bottom by a hydrogen-like model.", "The defect's own relaxation in DD-RSH-CAM gained 0.01 eV at +3, 0.00 eV at +1, 0.01 eV at 0, 0.01 eV at −1, 0.01 eV at −2 and 0.02 eV at −3.", "A shallow level's depth isn't the hybrid's own, since the model takes the mass and permittivity that the study in r²SCAN used."]}, "run_times": ["HSE06 single point, with a search for lower states, in our DFT code (48 atoms): 139 s on 8 vCPUs (AMD EPYC).", "HSE06 relaxation, with a search for lower states, in our DFT code, 7 runs (48 atoms): 65 to 664 s each on 8 vCPUs (AMD EPYC, Intel Xeon).", "HSE06 band edges of the host in our DFT code (8 atoms): 8 s on 16 vCPUs (AMD EPYC).", "HSE06 relaxation of the host's own cell in our DFT code (8 atoms): 31 s on 8 vCPUs (Intel Xeon).", "HSE06 band edges of the host in our DFT code (8 atoms): 15 s on 8 vCPUs (AMD EPYC).", "DD-RSH-CAM single point, with a search for lower states, in our DFT code (48 atoms): 132 s on 8 vCPUs (AMD EPYC).", "DD-RSH-CAM relaxation, with a search for lower states, in our DFT code, 7 runs (48 atoms): 64 to 1,354 s each on 8 vCPUs (AMD EPYC, Intel Xeon).", "DD-RSH-CAM band edges of the host in our DFT code (8 atoms): 11 s on 16 vCPUs (AMD EPYC).", "DD-RSH-CAM relaxation of the host's own cell in our DFT code (8 atoms): 18 s on 8 vCPUs (AMD EPYC).", "DD-RSH-CAM band edges of the host in our DFT code (8 atoms): 14 s on 8 vCPUs (AMD EPYC).", "HSE06 single point of a reference in our DFT code, 2 runs (3 to 4 atoms): 9 to 17 s each on 8 vCPUs (AMD EPYC).", "r²SCAN+rVV10 single point, with a search for lower states, in our DFT code, 2 runs (48 atoms): 36 to 82 s each on 8 vCPUs (AMD EPYC, Intel Xeon).", "r²SCAN+rVV10 single point of a reference in our DFT code, 2 runs (3 to 4 atoms): 3 to 10 s each on 8 vCPUs (AMD EPYC, Intel Xeon)."]}